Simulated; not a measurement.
{"material": "amorphous Mg₀.₇In₀.₃O₁.₁₅ on Ge", "family": "amorphous insulators on silicon, germanium and other cubic channels", "design": {"channel": "Ge", "host": "Mg", "guest": "In", "share": 0.3, "nitrogen": 0}, "what": "one cell of amorphous Mg₀.₇In₀.₃O₁.₁₅", "formula": "In18Mg42O69", "method": "Quenched from the melt with the learned potential PET-MAD, which also gave the vibrations, and relaxed with its cell in r²SCAN (our DFT code). The gap with vibrations is from one snapshot, so its difference from the gap at rest is noisy. A gap is at Γ. It passes over one filled level for every 20 anions, and up to as many empty ones that are spread over fewer than ten atoms. The optical permittivity is from r²SCAN in VASP.", "check_against_measurements": {"summary": "This method failed its check, against internal photoemission from one group on 12 channels and photoemission from seven groups on silicon. Between channels, a change in the insulator's conduction edge over the channel's valence edge was 0.68 eV off (root mean square), where 0.5 was allowed and predicting no change gives 0.70. A change of insulator was 0.69 eV off for electrons, against 0.64, and 0.87 for holes, against 0.92. Without silica, both were about twice as far off as predicting no change. Against internal photoemission, the conduction edges of insulators other than silica lay 0.5 eV too low on silicon, on average, and 0.5 eV too high on germanium. Barriers for holes were 0.7 eV too high on average, and Al₂O₃'s and HfO₂'s on silicon 0.9 to 2.3 eV too high. Nine of the alloy channels weren't compared, SiGe among them. The channel's gap, which the barrier for electrons subtracts, is unchecked, as are the density, the permittivity and the bonds.", "properties": {}}, "caveats": ["By our own rule, a cell is partly crystallised if its cations' strongest Bragg peak is over half a perfect crystal's. Glassy ones have 0.15 to 0.4 of it, and some lie between.", "The hybrid's gaps of these glasses can miss those of real films by about 2 eV either way. Silica's is 9.9 eV against a measured 8.9 (Afanas'ev and Stesmans, 2000)."], "quench_ps": 14.1, "partly_crystallised": false, "density_g_cm3": 4.411, "optical_permittivity_zz": 3.46, "gap_ev": {"r2scan": 2.135, "hse06": 3.105, "dielectric_dependent_pbe0": 4.186, "dielectric_dependent_pbe0_with_vibrations": 4.002}, "cations": {"In": {"anions_around": 5.389, "median_bond_angstrom": 2.156}, "Mg": {"anions_around": 4.69, "median_bond_angstrom": 2.024}}, "largest_force_left_ev_angstrom": 0.029, "structure_from_learned_potential": {"lattice_angstrom": [[11.633, 0.0, 0.0], [0.0, 11.633, 0.0], [0.0, 0.0, 11.633]], "sites_fractional": [["O", 0.7328, 0.7607, 0.7144], ["Mg", 0.9786, 0.434, 0.6331], ["O", 0.9885, 0.0183, 0.7794], ["Mg", 0.8989, 0.3368, 0.406], ["O", 0.2792, 0.7279, 0.2195], ["O", 0.9626, 0.4407, 0.003], ["O", 0.0183, 0.2237, 0.3662], ["O", 0.6634, 0.0099, 0.1524], ["In", 0.4831, 0.9073, 0.4347], ["Mg", 0.4872, 0.0462, 0.8574], ["O", 0.0814, 0.9017, 0.4135], ["O", 0.4398, 0.2435, 0.4881], ["O", 0.5944, 0.2544, 0.2304], ["O", 0.09, 0.4818, 0.2271], ["Mg", 0.4439, 0.5451, 0.7136], ["O", 0.837, 0.5774, 0.2788], ["Mg", 0.1885, 0.9565, 0.5316], ["O", 0.4859, 0.4375, 0.0056], ["In", 0.3238, 0.557, 0.9841], ["Mg", 0.7437, 0.8659, 0.8464], ["In", 0.2169, 0.3572, 0.1961], ["Mg", 0.1582, 0.9696, 0.8007], ["Mg", 0.3418, 0.8734, 0.9501], ["Mg", 0.3504, 0.3869, 0.4787], ["Mg", 0.1605, 0.8437, 0.2753], ["In", 0.4396, 0.788, 0.168], ["O", 0.1794, 0.6476, 0.5711], ["In", 0.2134, 0.0727, 0.0838], ["Mg", 0.5253, 0.7446, 0.8555], ["In", 0.9346, 0.0797, 0.9374], ["O", 0.8261, 0.5251, 0.6568], ["O", 0.3278, 0.8604, 0.5199], ["O", 0.6635, 0.765, 0.9535], ["O", 0.2375, 0.1079, 0.4871], ["In", 0.157, 0.6996, 0.746], ["O", 0.0659, 0.9834, 0.0149], ["O", 0.1161, 0.2385, 0.0992], ["O", 0.8054, 0.1862, 0.0251], ["O", 0.5424, 0.1501, 0.9874], ["In", 0.9463, 0.9252, 0.6282], ["Mg", 0.7095, 0.8357, 0.0987], ["O", 0.4458, 0.887, 0.8225], ["O", 0.983, 0.4731, 0.4702], ["O", 0.7782, 0.9783, 0.5965], ["Mg", 0.0805, 0.3243, 0.9582], ["Mg", 0.4249, 0.8572, 0.6632], ["Mg", 0.3974, 0.5883, 0.2866], ["Mg", 0.6038, 0.4997, 0.4555], ["O", 0.4656, 0.7371, 0.3556], ["Mg", 0.2889, 0.1917, 0.8338], ["O", 0.9735, 0.2416, 0.8602], ["O", 0.6559, 0.8693, 0.4102], ["O", 0.2375, 0.3223, 0.3722], ["O", 0.3562, 0.224, 0.1753], ["Mg", 0.9368, 0.9239, 0.1298], ["O", 0.3997, 0.9476, 0.1011], ["Mg", 0.6399, 0.7142, 0.334], ["O", 0.6044, 0.7104, 0.1656], ["O", 0.5692, 0.5836, 0.8263], ["Mg", 0.6417, 0.0506, 0.6651], ["Mg", 0.0686, 0.756, 0.4973], ["O", 0.8251, 0.9402, 0.9868], ["Mg", 0.6504, 0.618, 0.6673], ["In", 0.538, 0.3067, 0.8997], ["Mg", 0.9278, 0.7189, 0.263], ["O", 0.9837, 0.7187, 0.846], ["O", 0.5452, 0.4901, 0.2963], ["Mg", 0.0281, 0.0524, 0.3653], ["O", 0.3648, 0.4066, 0.6459], ["In", 0.7577, 0.1778, 0.2061], ["O", 0.6533, 0.2062, 0.5913], ["O", 0.7428, 0.1213, 0.3791], ["O", 0.3345, 0.4862, 0.1596], ["O", 0.118, 0.3242, 0.6238], ["O", 0.4669, 0.6946, 0.6362], ["O", 0.6555, 0.0142, 0.8274], ["O", 0.8596, 0.3301, 0.2286], ["O", 0.8202, 0.8381, 0.2265], ["Mg", 0.1321, 0.2411, 0.4795], ["O", 0.9108, 0.7547, 0.5594], ["O", 0.5794, 0.4574, 0.6169], ["O", 0.2937, 0.0531, 0.9262], ["Mg", 0.7395, 0.8094, 0.548], ["In", 0.8134, 0.3537, 0.9558], ["Mg", 0.715, 0.4447, 0.255], ["O", 0.1169, 0.864, 0.6546], ["In", 0.2155, 0.43, 0.7361], ["O", 0.2307, 0.3372, 0.8896], ["O", 0.2996, 0.5804, 0.8043], ["O", 0.6971, 0.3336, 0.8234], ["O", 0.0608, 0.5199, 0.7565], ["Mg", 0.693, 0.062, 0.9842], ["Mg", 0.3609, 0.1214, 0.6026], ["In", 0.4998, 0.0959, 0.1556], ["O", 0.4769, 0.0583, 0.3359], ["Mg", 0.1445, 0.6391, 0.172], ["O", 0.0763, 0.6851, 0.3426], ["In", 0.0314, 0.1794, 0.6945], ["In", 0.616, 0.5929, 0.0077], ["In", 0.3174, 0.147, 0.3383], ["O", 0.0407, 0.7848, 0.1444], ["O", 0.4493, 0.2028, 0.7691], ["O", 0.6866, 0.646, 0.486], ["Mg", 0.3438, 0.6888, 0.5101], ["In", 0.1369, 0.5309, 0.41], ["Mg", 0.0776, 0.7921, 0.9776], ["O", 0.2151, 0.1049, 0.7108], ["Mg", 0.7472, 0.9643, 0.3093], ["O", 0.4909, 0.0028, 0.6008], ["O", 0.7447, 0.4089, 0.4333], ["Mg", 0.9269, 0.4757, 0.1707], ["Mg", 0.4809, 0.3766, 0.1746], ["O", 0.9188, 0.0651, 0.222], ["In", 0.7377, 0.3646, 0.6398], ["Mg", 0.0218, 0.5669, 0.9118], ["O", 0.9936, 0.0786, 0.5423], ["O", 0.8905, 0.2799, 0.5975], ["Mg", 0.8354, 0.5634, 0.4614], ["Mg", 0.5055, 0.3015, 0.6337], ["O", 0.193, 0.028, 0.2529], ["O", 0.3182, 0.5409, 0.4231], ["Mg", 0.9895, 0.2183, 0.2063], ["Mg", 0.8191, 0.133, 0.5304], ["Mg", 0.8816, 0.6749, 0.7145], ["O", 0.2033, 0.8244, 0.8726], ["O", 0.7275, 0.4676, 0.0741], ["O", 0.4204, 0.7108, 0.9969], ["Mg", 0.587, 0.1882, 0.414], ["O", 0.151, 0.6139, 0.006]]}, "structure_after_r2scan": {"lattice_angstrom": [[11.755, 0.261, -0.316], [0.261, 11.527, -0.274], [-0.316, -0.274, 11.666]], "sites_fractional": [["O", 0.7349, 0.7641, 0.7089], ["Mg", 0.9793, 0.4339, 0.6357], ["O", 0.9936, 0.02, 0.7817], ["Mg", 0.8994, 0.3373, 0.41], ["O", 0.2807, 0.7247, 0.209], ["O", 0.9558, 0.4494, 0.9985], ["O", 0.0191, 0.2224, 0.3752], ["O", 0.6612, 0.0128, 0.1476], ["In", 0.4818, 0.9057, 0.4367], ["Mg", 0.5007, 0.0449, 0.8375], ["O", 0.0827, 0.9008, 0.4167], ["O", 0.4406, 0.2427, 0.4777], ["O", 0.5868, 0.2529, 0.2257], ["O", 0.0919, 0.4803, 0.2203], ["Mg", 0.4457, 0.5411, 0.7151], ["O", 0.8427, 0.5864, 0.2832], ["Mg", 0.1844, 0.9679, 0.5454], ["O", 0.4859, 0.4411, 0.0001], ["In", 0.3246, 0.5591, 0.9886], ["Mg", 0.7447, 0.8604, 0.8494], ["In", 0.2237, 0.3548, 0.1962], ["Mg", 0.1598, 0.9645, 0.8028], ["Mg", 0.3408, 0.884, 0.9478], ["Mg", 0.3557, 0.3924, 0.4784], ["Mg", 0.1641, 0.8426, 0.2801], ["In", 0.4378, 0.7897, 0.1653], ["O", 0.1843, 0.6383, 0.5743], ["In", 0.2052, 0.0688, 0.092], ["Mg", 0.5183, 0.7431, 0.8505], ["In", 0.9304, 0.0768, 0.939], ["O", 0.8262, 0.5234, 0.664], ["O", 0.327, 0.8621, 0.5187], ["O", 0.6596, 0.7701, 0.9491], ["O", 0.2405, 0.1136, 0.4887], ["In", 0.1569, 0.6926, 0.75], ["O", 0.0583, 0.9776, 0.0246], ["O", 0.1094, 0.2401, 0.1022], ["O", 0.7969, 0.189, 0.0226], ["O", 0.5332, 0.1463, 0.9803], ["In", 0.9481, 0.9213, 0.6292], ["Mg", 0.7087, 0.8386, 0.0984], ["O", 0.4407, 0.893, 0.824], ["O", 0.9879, 0.4724, 0.475], ["O", 0.7823, 0.9775, 0.5905], ["Mg", 0.0764, 0.3246, 0.9611], ["Mg", 0.4234, 0.8626, 0.6628], ["Mg", 0.3922, 0.5968, 0.2865], ["Mg", 0.6072, 0.501, 0.4505], ["O", 0.4664, 0.7446, 0.3451], ["Mg", 0.285, 0.1791, 0.8364], ["O", 0.9622, 0.2411, 0.8649], ["O", 0.6542, 0.8662, 0.4079], ["O", 0.2265, 0.3403, 0.3802], ["O", 0.3377, 0.2023, 0.1802], ["Mg", 0.9341, 0.9253, 0.1315], ["O", 0.3949, 0.9504, 0.1016], ["Mg", 0.6344, 0.7052, 0.33], ["O", 0.6094, 0.7209, 0.1617], ["O", 0.5765, 0.581, 0.8234], ["Mg", 0.6504, 0.051, 0.6601], ["Mg", 0.0758, 0.7556, 0.5], ["O", 0.8248, 0.9409, 0.9867], ["Mg", 0.6477, 0.6229, 0.6667], ["In", 0.5375, 0.3024, 0.8969], ["Mg", 0.9332, 0.7259, 0.2687], ["O", 0.9801, 0.725, 0.8473], ["O", 0.5594, 0.5118, 0.2864], ["Mg", 0.0245, 0.052, 0.3684], ["O", 0.3653, 0.4011, 0.6468], ["In", 0.7606, 0.1797, 0.2061], ["O", 0.6554, 0.2051, 0.5876], ["O", 0.7431, 0.1225, 0.3749], ["O", 0.3401, 0.4778, 0.1618], ["O", 0.1154, 0.3144, 0.6375], ["O", 0.4641, 0.6958, 0.6492], ["O", 0.6625, 0.0154, 0.821], ["O", 0.8616, 0.3349, 0.2287], ["O", 0.8247, 0.8475, 0.2265], ["Mg", 0.1385, 0.2518, 0.4834], ["O", 0.9135, 0.745, 0.5546], ["O", 0.5756, 0.4567, 0.6059], ["O", 0.2651, 0.0503, 0.9296], ["Mg", 0.7406, 0.808, 0.5451], ["In", 0.8113, 0.3529, 0.9529], ["Mg", 0.7269, 0.4584, 0.2539], ["O", 0.1181, 0.8564, 0.6538], ["In", 0.2214, 0.4232, 0.7422], ["O", 0.2225, 0.3286, 0.8905], ["O", 0.3051, 0.5743, 0.8076], ["O", 0.6886, 0.3294, 0.8186], ["O", 0.0668, 0.5245, 0.7561], ["Mg", 0.6916, 0.062, 0.9844], ["Mg", 0.3617, 0.1214, 0.6097], ["In", 0.4958, 0.0976, 0.1504], ["O", 0.4826, 0.051, 0.333], ["Mg", 0.143, 0.6356, 0.171], ["O", 0.0878, 0.682, 0.3437], ["In", 0.0254, 0.1787, 0.6984], ["In", 0.6148, 0.5993, 0.0061], ["In", 0.3194, 0.1348, 0.3432], ["O", 0.0385, 0.7809, 0.1469], ["O", 0.4424, 0.1988, 0.7622], ["O", 0.6842, 0.647, 0.4882], ["Mg", 0.3369, 0.6873, 0.5227], ["In", 0.139, 0.5224, 0.4092], ["Mg", 0.0793, 0.7967, 0.9816], ["O", 0.2223, 0.0825, 0.7036], ["Mg", 0.7316, 0.9619, 0.3097], ["O", 0.4954, 0.0007, 0.6063], ["O", 0.7496, 0.4142, 0.4283], ["Mg", 0.9276, 0.478, 0.1691], ["Mg", 0.498, 0.3955, 0.1679], ["O", 0.9217, 0.0743, 0.2178], ["In", 0.7365, 0.3673, 0.6428], ["Mg", 0.0175, 0.5702, 0.9102], ["O", 0.9908, 0.0721, 0.5466], ["O", 0.8886, 0.2812, 0.5993], ["Mg", 0.8403, 0.571, 0.4633], ["Mg", 0.5088, 0.2975, 0.6293], ["O", 0.192, 0.0196, 0.2585], ["O", 0.3314, 0.5461, 0.4226], ["Mg", 0.9946, 0.2221, 0.2126], ["Mg", 0.8188, 0.1318, 0.5287], ["Mg", 0.8833, 0.6767, 0.7113], ["O", 0.2029, 0.8188, 0.8786], ["O", 0.7252, 0.4686, 0.0744], ["O", 0.4265, 0.707, 0.9938], ["Mg", 0.5859, 0.1866, 0.4064], ["O", 0.1527, 0.6087, 0.0042]]}, "run_times": ["r²SCAN and HSE06 on the channel's crystal in our DFT code (8 atoms): 44 s on 16 vCPUs (Intel Xeon).", "melt, quench and vibrations of the glass with PET-MAD, 6 runs (129 atoms): 2,327 to 3,607 s each on 4 vCPUs (AMD EPYC).", "r²SCAN relaxation of the glass in our DFT code, 6 runs (129 atoms): 152 to 751 s each on 16 vCPUs (Intel Xeon).", "levels of the glass in our DFT code, once with HSE06 and twice with dielectric-dependent PBE0, 6 runs (129 atoms): 602 to 876 s each on 16 vCPUs (Intel Xeon).", "melt and quench of the insulator on the channel with PET-MAD, 10 runs (261 atoms): 727 to 1,383 s each on 16 vCPUs (AMD EPYC, Intel Xeon).", "r²SCAN relaxation of the stack in our DFT code, 10 runs (261 atoms): 333 to 827 s each on 16 vCPUs (Intel Xeon)."]}